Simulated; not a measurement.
{"formula": "C12H11N3O2", "space_group": "P-1", "property": "orbital make-up of the electronic states", "method": {"name": "r²SCAN+rVV10, with Löwdin's projections of the states", "program": "our DFT code", "known_error": "In our tests on 61 crystals, our DFT code and VASP agreed within 0.05 eV on a centre and 1 point on a share nine times in ten, but another choice of orbitals often changes a share by 10 to 60% of itself, and typically moves a centre by 0.1 eV, or by 0.3 for an early metal's d and 0.7 for a metal's p."}, "notes": ["Our DFT code projects the states on free atoms' orbitals, made orthogonal by Löwdin's method, and our own script averages over energy, so counts and shares are approximate.", "A shell's centre is the mean energy of the middle 80% of its filled states, over all its element's atoms, and its marks are the means around their 10% and 90% points. Its count includes its share of the bonds, so a formally empty shell has one too.", "Energies are from the valence-band top, and states are counted down to −12 eV. A shell may have gaps between its marks, so its centre is a mean and needn't be a level. Weight in a distant band can pull a mark far out, and the centre too.", "The shares of the highest filled and the lowest empty state are means over any states that are degenerate with them. Those within 0.3 eV can differ, since a flatter band nearby can outweigh that state.", "The rest of the states lies in shells that aren't named, such as most elements' outer s, or in no orbital, as between the atoms.", "The remaining notes are on the crystal's structure and ground state.", "In a crystal of molecules, the gap in r²SCAN+rVV10 was typically 35 to 45% narrower than by G₀W₀ in our tests."], "caution": "Some of these results are doubtful; see the notes after them.", "structure": {"cell": {"a": 6.617, "b": 7.08, "c": 11.157, "alpha": 85.76, "beta": 83.11, "gamma": 88.63}, "sites": [["C", "2i", 0.0574, 0.435, 0.3296], ["C", "2i", 0.0639, 0.4584, 0.204], ["C", "2i", 0.1658, 0.9142, 0.0855], ["C", "2i", 0.2064, 0.885, 0.3692], ["C", "2i", 0.2249, 0.3641, 0.3824], ["C", "2i", 0.2412, 0.4118, 0.1314], ["C", "2i", 0.3383, 0.8569, 0.1523], ["C", "2i", 0.3664, 0.8405, 0.2731], ["C", "2i", 0.4039, 0.3157, 0.31], ["C", "2i", 0.4098, 0.3409, 0.1841], ["C", "2i", 0.4185, 0.7648, 0.639], ["C", "2i", 0.4252, 0.2148, 0.7284], ["H", "2i", 0.0683, 0.4851, 0.8361], ["H", "2i", 0.0259, 0.847, 0.1273], ["H", "2i", 0.081, 0.5299, 0.6137], ["H", "2i", 0.1414, 0.0672, 0.0875], ["H", "2i", 0.1285, 0.9157, 0.5496], ["H", "2i", 0.1989, 0.8806, -0.0086], ["H", "2i", 0.2181, 0.3409, 0.4798], ["H", "2i", 0.2484, 0.4284, 0.0335], ["H", "2i", 0.2902, 0.8106, 0.7021], ["H", "2i", 0.3379, 0.2405, 0.6532], ["H", "2i", 0.4528, 0.6971, 0.8727], ["O", "2i", 0.0377, 0.9474, 0.345], ["O", "2i", 0.4876, 0.1856, 0.9142], ["N", "2i", 0.2398, 0.862, 0.4874], ["N", "2i", 0.3358, 0.2313, 0.8379], ["N", "2i", 0.4124, 0.7832, 0.5239]], "relaxed_in": "r²SCAN+rVV10", "starting_structure": "a measured one from the Crystallography Open Database"}, "values": {"filled_shells": {"C 2p": {"electrons_per_atom": 2.8, "centre_eV": -5.03, "lower_mark_eV": -9.6, "upper_mark_eV": -1.2}, "H 1s": {"electrons_per_atom": 0.7, "centre_eV": -5.92, "lower_mark_eV": -10.1, "upper_mark_eV": -2.9}, "O 2p": {"electrons_per_atom": 4.4, "centre_eV": -4.34, "lower_mark_eV": -8.9, "upper_mark_eV": -1.1}, "N 2p": {"electrons_per_atom": 3.4, "centre_eV": -4.8, "lower_mark_eV": -10.5, "upper_mark_eV": -0.8}}, "shares_within_0.3_eV_of_the_valence_band_top_percent": {"C 2p": 54, "N 2p": 35, "O 2p": 10, "the rest": 1}, "shares_within_0.3_eV_of_the_conduction_band_bottom_percent": {"C 2p": 69, "N 2p": 18, "O 2p": 8, "H 1s": 1, "the rest": 4}, "shares_of_the_highest_filled_state_percent": {"C 2p": 49, "N 2p": 39, "O 2p": 11, "the rest": 1}, "shares_of_the_lowest_empty_state_percent": {"C 2p": 71, "N 2p": 13, "O 2p": 11, "H 1s": 1, "the rest": 4}}, "ground_state": {"method": "r²SCAN+rVV10", "program": "our DFT code", "energy_above_hull_meV_per_atom": 289, "magnetic_order": "none"}, "notes_on_the_results": {"notes": ["What a shell has below the lowest energy that is counted, as in the 2s bands of N, O and F, is left out, so its count can be short. That limit may run through a band here, so the marks and centres of H 1s and N 2p may depend on it.", "The remaining notes are on the crystal's structure and ground state.", "Its volume ends 8% smaller than in the measured structure from which it began. The calculation leaves out thermal and zero-point expansion."]}, "run_times": {"this_property": ["Our DFT code, r²SCAN+rVV10 single point with density of states (56 atoms, 48 k-points, 360-point k-mesh for the density of states): 82 s on 16 vCPUs (AMD EPYC)."]}}